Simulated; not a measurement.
{"formula": "RuGa2", "space_group": "Fddd", "property": "point defect", "of": {"defect": "Ru vacancy"}, "method": {"name": "HSE06 supercell at one k-point, with the atoms held where r²SCAN left them after a search in PBEsol, and corrected for its size", "program": "VASP 6.6.1, with our DFT code for the band gap and the permittivities, and pydefect 0.10.1 for the correction", "known_error": "This sort of defect wasn't checked systematically, but donors' levels deeper than 0.1 eV were 0.3 eV from measured ones on average, and anion vacancies' 0.5 eV."}, "notes": ["Charges from +2 to −2 were calculated, in a supercell of 48 atoms whose images lie 9.5 Å apart. There, at one mean-value k-point, away from Γ, VASP relaxed ten defect structures with PBEsol, and then, with r²SCAN, the best at each charge that the defect held. A relaxation stops, often at its first step in the second functional, once it is predicted to gain under 4 meV more in the first or 8 meV in the second, and that gain is counted. One that runs out of steps may have up to 50 meV left. The size correction (after Kumagai and Oba) uses a static permittivity of 39 to 95 by axis.", "This method has missed carriers that trap themselves on low-spin Co in its oxides, so it may miss one on Ru here, and a level near a band edge may in truth be deeper.", "The remaining notes are on the crystal's structure and ground state.", "In an intermetallic compound, boride, carbide or silicide of a transition metal, the gap in r²SCAN can be too wide as well as too narrow."], "caution": "Some of these results are doubtful; see the notes after them.", "structure": {"origin_choice": 2, "cell": {"a": 4.726, "b": 8.186, "c": 8.682}, "sites": [["Ru", "8a", 0.125, 0.125, 0.125], ["Ga", "16f", 0.125, 0.4556, 0.125]], "relaxed_in": "r²SCAN", "starting_structure": "a calculated one from the Materials Project"}, "values": {"host_band_gap_eV": 0.58}, "ground_state": {"method": "r²SCAN", "program": "our DFT code", "energy_above_hull_meV_per_atom": 0, "magnetic_order": "none"}, "notes_on_the_results": {"notes": ["VASP then ran HSE06 on two of the defect's structures and on the perfect cell, with the atoms held. Those are the states that were stable in r²SCAN or might become so, and the hybrid hasn't tested any other charge. The valence-band top is the perfect cell's highest level, moved by r²SCAN's step from its k-point to the true top, and the gap of 0.6 eV is HSE06's by our DFT code.", "The study in r²SCAN has these doubts. A separate search, for the crystal's doping limits, found this defect lower, with a formation energy at the valence-band top of 1.82 eV at a charge of +1. So which charges are stable isn't settled, nor is any level or energy that this undercuts. Whether a charge more negative than +1 is stable isn't known, since that turns on an energy that this method can't give. The hybrid ran only on its structures, so a level beside a charge of +2, +1 and 0 isn't settled here either.", "As the Fermi level rises through the gap, the defect's charge seems to go from +2 to 0. (+2/0) isn't settled: at a charge of +1, its electron might trap itself in so polar a crystal, and no distortion that would trap it was calculated. Whatever that state's energy, the charges +2 and 0 cross 0.18 eV above the valence-band top and 0.40 eV below the conduction-band bottom. The charge of 0 may not be stable at all, since the state at a charge of +1 may lie lower. No negative state was found to be stable in the gap.", "Counting from the valence-band top, the study from r²SCAN's energies, in the same gap, has (+2/0) unsettled at 0.18 eV. Not all of that study's levels are settled.", "At a charge of 0, its 10 nearest Ga (at first 2.56 to 2.74 Å away) move by up to 0.1 Å outwards and 0.1 Å inwards. At a charge of +2, its 10 nearest Ga (at first 2.56 to 2.74 Å away) move by under 0.05 Å on average."]}, "run_times": {"this_property": ["Our DFT code, r²SCAN single point (6 atoms, 5×5×5 k-mesh): 5 s on 4 vCPUs (AMD EPYC).", "Our DFT code, HSE06 single point with band energies (6 atoms, 6×6×6 k-mesh, bands at 5 k-points): 66 s on 16 vCPUs (AMD EPYC).", "Our DFT code, r²SCAN single point with band energies (6 atoms, 6×6×6 k-mesh, bands at 4 k-points): 6 s on 4 vCPUs (AMD EPYC).", "Our DFT code, r²SCAN DFPT Γ-point phonons, permittivity and Born charges with their ground state (6 atoms, 256 k-points, 11×11×11 k-mesh for the density and further k-points of its own for the field's response): 62 s on 16 vCPUs (AMD EPYC).", "pydefect, finite-size charge corrections, 11 runs: 2 to 4 s each on 4 vCPUs, summing to 27 s.", "Its runs, timed or not, include those on the perfect crystal, and the semilocal search for the defect's structures."]}}